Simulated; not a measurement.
{"formula": "BaSrAs2", "space_group": "P-62m", "property": "electric field gradients and quadrupole couplings", "method": {"name": "r²SCAN+rVV10", "program": "dft", "known_error": "In our tests on 74 crystals, 83 quadrupole couplings of various elements lay typically 10% from the measured ones, and within 25% four times in five, though small ones can be far off."}, "notes": ["The gradients are for atoms at rest. Vzz is the tensor's principal value of largest size. A coupling is the size of eQVzz/h, for the isotope's tabulated quadrupole moment Q (Stone, IAEA, INDC(NDS)-0833, 2021). A site's number counts its element's sites in the structure's order."], "caution": "The crystal's structure or ground state is in some doubt; see the notes after the results.", "values": {"sites": {"Ba": {"Vzz_1e21_V_per_m2": -1.89, "asymmetry": 0.35, "isotope": "137Ba", "quadrupole_coupling_size_MHz": 10.8, "highest_NQR_line_MHz": 5.49}, "Sr": {"Vzz_1e21_V_per_m2": -1.95, "asymmetry": 0.06, "isotope": "87Sr", "quadrupole_coupling_size_MHz": 14.4, "highest_NQR_line_MHz": 2.39}, "As1": {"Vzz_1e21_V_per_m2": 27.4, "asymmetry": 0.0, "Vzz_axis": "along c (towards a neighbouring As)", "isotope": "75As", "quadrupole_coupling_size_MHz": 206, "highest_NQR_line_MHz": 103}, "As2": {"Vzz_1e21_V_per_m2": 34.1, "asymmetry": 0.0, "Vzz_axis": "along c (towards a neighbouring As)", "isotope": "75As", "quadrupole_coupling_size_MHz": 256, "highest_NQR_line_MHz": 128}}}, "structure": {"cell": {"a": 8.555, "c": 6.297}, "sites": [["Ba", "3f", 0.3098, 0, 0], ["Sr", "3g", 0.6481, 0, 0.5], ["As", "2e", 0, 0, 0.3056], ["As", "4h", "1/3", "2/3", 0.2092]], "relaxed_in": "r²SCAN+rVV10", "starting_structure": "a calculated one from the Open Quantum Materials Database"}, "ground_state": {"method": "r²SCAN+rVV10", "program": "dft", "energy_above_hull_meV_per_atom": 41, "magnetic_order": "none"}, "notes_on_the_results": {"notes": ["By Löwdin's projections, As1's p orbital along the axis of Vzz holds 0.96 electrons, and the two across it 1.44 each on average; As2's p orbital along the axis of Vzz holds 0.92 electrons, and the two across it 1.45 each on average. These counts move charge from anions to cations, so they compare only between sites with like neighbours, and to about 0.03 electron. In our tests such counts followed large changes of a gradient, but not always those of about 10%.", "The remaining notes are on the crystal's structure and ground state.", "Another structure of this formula, one from OQMD in space group P-62m too but with its atoms arranged differently, lies 38 meV per atom below the crystal.", "In r²SCAN+rVV10, a gap as narrow as this crystal's is often half the real one, or less."]}, "run_times": {"this_property": ["r²SCAN+rVV10 single point with electric field gradients (12 atoms, 150 k-points): 25 s on 4 vCPUs (AMD EPYC).", "r²SCAN+rVV10 single point (12 atoms, 150 k-points): 39 s on 4 vCPUs (AMD EPYC).", "Together these used 4.3 vCPU-minutes."]}}